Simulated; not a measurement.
{"formula": "Fr2YAgI6", "space_group": "Fm-3m", "property": "spin–orbit splittings at the band edges", "method": {"name": "r²SCAN with spin–orbit coupling", "program": "dft", "known_error": "In our tests on 11 semiconductors with no atom heavier than tellurium, r²SCAN's split-off energies were typically 5% under the measured ones (in Carrier and Wei, arXiv:cond-mat/0403409), while its gaps are usually too narrow, and its spin splittings have had only one test against measurement (Sakano et al., arXiv:1205.3005)."}, "notes": ["The bands, and so the gap, were made self-consistent with spin–orbit coupling, with no atom moved.", "The crystal has an inversion, which with time reversal keeps every level twofold, so no band's spins are split.", "The remaining notes are on the crystal's structure and ground state.", "Nearly all the compounds of Fr from which the hull is built are copies of like elements' compounds, so a missing competing phase is likelier than usual.", "r²SCAN+rVV10 puts Cu's and Ag's filled d levels too high, so such a compound's gap is typically 1 to 2 eV too narrow, and can close.", "With spin–orbit coupling a gap in r²SCAN+rVV10 is usually too narrow, so it needn't be nearer the real one than the gap without."], "values": {"r²SCAN_gap_without_the_coupling_eV": 3.12, "r²SCAN_gap_with_the_coupling_eV": 2.89, "valence_top_at": "L", "conduction_bottom_at": "X", "valence_spin_splitting_meV": 0, "valence_spin_splitting_coefficient_α_eV_Å": 0, "conduction_spin_splitting_meV": 0, "conduction_spin_splitting_coefficient_α_eV_Å": 0}, "structure": {"cell": {"a": 11.991}, "sites": [["Fr", "8c", 0.25, 0.25, 0.25], ["Ag", "4a", 0, 0, 0], ["Y", "4b", 0.5, 0.5, 0.5], ["I", "24e", 0.2496, 0, 0]], "relaxed_in": "r²SCAN+rVV10", "starting_structure": "a guess, made by putting other elements into another crystal's structure, with its cell estimated from like compounds, by learned potentials and a fit to DFT's volumes"}, "ground_state": {"method": "r²SCAN+rVV10", "program": "dft", "energy_above_hull_meV_per_atom": 12, "magnetic_order": "none"}, "notes_on_the_results": {"notes": ["Without the coupling, neither edge is a threefold level that lies clear of the other bands, so no split-off energy is given."]}, "run_times": {"this_property": ["r²SCAN single point, 2 runs (10 atoms): 12 s (3×3×3 k-mesh) and 24 s (5×5×5 k-mesh) on 4 vCPUs (Intel Xeon).", "r²SCAN single point with band energies, 3 runs (10 atoms, 3×3×3 k-mesh): from 24 s (bands at 22 k-points) to 33 s (bands at 17 k-points) on 4 vCPUs (Intel Xeon), summing to 86 s.", "r²SCAN+SOC single point with band energies (10 atoms, 3×3×3 k-mesh, with a search for the band edges over many further k-points): 3.6 min on 16 vCPUs (Intel Xeon).", "Together these used 65 vCPU-minutes."]}}